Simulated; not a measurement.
{"material": "amorphous SiO₂/largely crystalline HfO₂ with an oxide layer of 50% Gd and 50% Ho", "family": "dipole layers between amorphous silica and largely crystalline hafnia", "design": {"dopant": "Ho", "codopant": "Gd", "share": 50}, "added_cations_1e14_per_cm2": {"Gd": 3.63, "Ho": 3.63}, "method": "Learned potentials made this structure. NEP89 quenched the two films, and PET-MAD relaxed them, and then, with every mass set to 25 u, melted the middle of the stack at 5000 K, held it at 3200 K for 4.5 ps, cooled it to 1400 K in 9 ps and then to 100 K, and relaxed it. r²SCAN in VASP at 420 eV (PAW, Γ point, dipole correction) then relaxed it for up to 12 steps, towards 0.12 eV/Å. Atoms tagged 0 stayed where the potentials put them, and those tagged 2 moved as one body. A threshold shift is the vacuum step of a blank, which is the same stack with a layer of HfO₂, less this stack's. The learned potential is poor for open 4f shells, so it melted Y in place of Gd, and only the DFT relaxation tells the two apart. There Gd is trivalent, with its 4f electrons held in the core, so their levels are left out of the gap. The learned potential is poor for open 4f shells, so it melted Y in place of Ho, and only the DFT relaxation tells the two apart. There Ho is trivalent, with its 4f electrons held in the core, so their levels are left out of the gap. Our DFT code has no PAW file of Eu, Gd or Yb with 4f in the core, so VASP calculated these cells. The undoped ones are our DFT code's.", "check_against_measurements": "This method missed its check: for six elements, differences between mean shifts were 0.32 V off, where 0.25 was allowed and predicting no change gives 0.44. That supports a large change's direction, and not its size. The other quantities are unchecked. Measured with Gd alone, in other stacks: about −0.35 V from a cap of unknown dose, though +0.11 V without the gate's silicon overlayer (Caraveo-Frescas et al., Applied Physics Letters, 2012). No measured shift was compared for Ho.", "limits": "There is no silicon channel, gate metal or fixed charge, and the layer was put at the interface by hand. The potentials have no explicit long-range electrostatics. PET-MAD's energies favour large dipoles more than r²SCAN's do, so it probably exaggerates differences between layers. The slab's free faces can set its gap. The melt's height is fixed by an assumed volume for each oxide, which the added thickness mostly repeats.", "note": "This is one small glass. Its step scatters from glass to glass by 0.6 to 1.2 V, depending on the layer, so only the mean of many is a prediction. A state's shares are of its weight inside VASP's PAW spheres, and another division would give other shares.", "caution": "Some of these results are doubtful; see the notes after them.", "zero_of_the_shifts": "The blank only adds HfO₂ to HfO₂, which should shift nothing, yet its vacuum step lies 0.26 ± 0.05 V from that of the stack with no layer, for an unknown cause. So the zero of these shifts is unsure by about that much, and those from the blank were mostly more negative than the measured ones.", "threshold_shift_of_all_cells_V": {"mean": -0.358, "standard_error": 0.07, "cells": 127, "mean_from_the_stack_with_no_layer": -0.099}, "r2SCAN": {"vacuum_step_hafnia_less_silica_eV": -1.403, "slab_gap_eV": 4.207, "highest_filled_state_shares": {"O": 0.93, "Si": 0.01, "Hf": 0.02, "Ho": 0.01, "Gd": 0.04}, "lowest_empty_state_shares": {"O": 0.23, "Si": 0.0, "Hf": 0.64, "Ho": 0.06, "Gd": 0.07}, "threshold_shift_V": 0.232, "largest_force_left_eV_per_angstrom": 0.2, "dopants": {"Gd": {"effective_coordination_number": 4.8, "oxygen_bond_angstrom": 2.267, "share_of_its_oxygens_on_Si": 0.32, "share_of_its_oxygens_on_Hf": 0.63}, "Ho": {"effective_coordination_number": 5.3, "oxygen_bond_angstrom": 2.261, "share_of_its_oxygens_on_Si": 0.41, "share_of_its_oxygens_on_Hf": 0.53}}, "Si_O_Si_bridges": 44, "oxygens_on_one_Si": 8, "O_O_bonds": 0}, "structure_from_the_learned_potentials": {"cell_angstrom": [10.5, 10.5, 29.0], "elements": "O O O O O Si Si O O O O O O O Si O O Si O O O Si Si Si Si O O Si O O O Si O Si O O O O O O O Si O O O Si O Si O O Si Si O O Si O Si O O Si Si O O O Si O Si O O Si O Si Hf Hf Hf Hf Hf O O O O Hf O O Hf O Hf Hf Hf O O O O Hf O Hf O O O O O O O O O O O O O O O Hf Hf O Hf O Hf O O O Hf O Hf O O O O Hf O Hf O Hf Hf Hf O O O O O O O O O Hf O O O O O Ho O Ho O O Gd Gd O O O Ho Ho Gd Gd O", "tags": "11101111001111100001111010001011000001101101100001000001001011000110000121212121212221212211122211122221221121121221221211112211111121221221221111111111111111111111", "positions_angstrom": [[1.557, 8.997, 13.204], [2.372, 7.899, 10.68], [2.162, 4.834, 9.995], [6.349, 4.383, 5.695], [6.808, 9.012, 9.156], [1.796, 7.731, 12.222], [2.141, 3.778, 11.228], [6.078, 5.218, 11.631], [3.03, 7.819, 6.047], [0.044, 4.913, 8.426], [10.358, 0.456, 9.653], [8.829, 8.457, 12.697], [4.812, 9.986, 10.7], [8.368, 6.418, 11.084], [3.678, 0.618, 10.805], [4.617, 9.996, 6.216], [5.6, 1.878, 5.701], [1.66, 4.864, 8.482], [2.139, 3.711, 7.45], [2.49, 6.556, 13.075], [6.206, 7.893, 11.422], [5.378, 3.763, 11.5], [2.459, 8.948, 9.416], [7.954, 4.515, 5.959], [6.759, 6.479, 10.848], [3.749, 8.804, 8.396], [10.024, 2.492, 7.381], [2.183, 3.877, 5.829], [5.98, 3.034, 10.182], [4.959, 3.397, 7.775], [1.426, 2.478, 10.562], [10.402, 1.838, 10.49], [3.728, 3.622, 5.399], [8.817, 10.15, 6.096], [9.662, 0.844, 5.364], [1.021, 2.878, 5.233], [1.15, 9.013, 8.394], [5.472, 5.205, 15.13], [6.463, 6.426, 9.25], [2.187, 6.271, 7.887], [1.455, 4.127, 12.625], [4.464, 1.882, 13.597], [5.723, 0.973, 8.174], [9.613, 8.498, 10.017], [2.388, 10.347, 10.251], [6.803, 7.678, 8.246], [1.872, 5.429, 5.42], [10.202, 9.527, 8.878], [5.679, 7.827, 7.077], [3.681, 1.242, 12.31], [5.149, 3.364, 6.147], [10.038, 2.383, 5.753], [9.385, 9.998, 7.597], [8.171, 4.303, 7.575], [5.798, 0.552, 6.592], [3.865, 1.819, 9.723], [9.48, 3.697, 8.323], [8.848, 3.365, 5.213], [0.281, 6.989, 11.932], [4.233, 8.568, 6.882], [6.298, 9.376, 10.68], [9.405, 2.974, 9.773], [7.244, 10.468, 6.212], [8.555, 5.945, 5.443], [9.135, 7.288, 6.162], [3.765, 3.903, 11.647], [5.178, 2.302, 8.941], [8.223, 7.359, 7.521], [0.26, 7.228, 6.34], [1.817, 6.752, 6.375], [8.934, 8.699, 5.361], [9.373, 7.661, 11.4], [0.965, 1.346, 23.351], [7.595, 2.872, 18.558], [3.56, 3.096, 22.266], [0.277, 8.27, 19.184], [8.808, 6.596, 22.242], [9.083, 1.243, 18.171], [2.444, 4.844, 21.97], [3.344, 6.73, 15.839], [7.688, 4.847, 21.958], [4.258, 4.832, 19.334], [4.931, 3.1, 23.739], [7.373, 10.09, 23.776], [6.225, 1.344, 23.362], [9.036, 10.22, 20.193], [3.561, 6.598, 22.263], [9.046, 1.119, 16.011], [8.806, 10.096, 22.242], [2.117, 3.093, 23.787], [0.608, 1.164, 16.13], [0.796, 6.147, 18.753], [7.475, 6.712, 16.651], [6.225, 4.846, 23.359], [10.175, 3.095, 23.718], [0.97, 4.843, 23.352], [7.231, 10.442, 11.365], [0.752, 3.043, 18.868], [1.002, 10.133, 19.414], [4.97, 1.352, 21.78], [4.97, 8.346, 21.779], [7.374, 6.596, 23.773], [2.116, 6.596, 23.779], [3.513, 3.072, 20.143], [7.69, 8.345, 21.955], [10.217, 1.349, 21.761], [8.965, 2.969, 20.161], [7.448, 10.38, 16.703], [10.218, 8.35, 21.763], [8.591, 5.482, 14.198], [4.642, 8.572, 17.536], [6.227, 8.343, 23.357], [5.35, 6.869, 16.328], [7.373, 3.097, 23.775], [0.969, 8.347, 23.35], [9.084, 8.37, 18.147], [3.558, 10.099, 22.262], [4.929, 10.099, 23.734], [5.314, 0.81, 14.394], [2.115, 10.096, 23.783], [4.578, 1.493, 19.433], [9.136, 6.588, 20.119], [7.819, 10.004, 18.668], [6.727, 8.436, 19.363], [10.176, 6.597, 23.717], [4.929, 6.597, 23.739], [1.355, 8.272, 17.458], [7.719, 6.703, 18.592], [0.244, 7.113, 15.36], [1.696, 6.286, 16.839], [3.05, 4.749, 17.789], [10.174, 4.705, 19.627], [8.806, 3.097, 22.243], [10.476, 1.276, 19.677], [2.442, 1.348, 21.968], [10.218, 4.844, 21.765], [8.503, 4.772, 18.456], [2.444, 8.35, 21.969], [4.968, 4.85, 21.78], [3.511, 2.74, 14.607], [10.173, 10.102, 23.716], [7.689, 1.345, 21.964], [6.052, 8.308, 15.165], [4.717, 8.284, 19.514], [8.4, 1.924, 14.335], [3.989, 10.096, 20.035], [3.872, 1.381, 17.575], [9.938, 1.573, 11.976], [6.52, 1.016, 19.077], [0.936, 9.243, 15.302], [5.667, 6.209, 18.482], [0.229, 5.47, 13.787], [5.741, 3.444, 18.978], [9.373, 9.813, 14.983], [7.246, 3.868, 14.693], [2.178, 2.684, 16.75], [3.63, 6.668, 20.102], [7.723, 2.839, 16.605], [1.486, 4.64, 15.56], [3.429, 4.982, 14.206], [8.302, 7.688, 14.853], [5.374, 10.222, 16.183], [8.644, 0.255, 12.863], [5.666, 2.986, 12.954]]}, "structure_after_r2SCAN": {"cell_angstrom": [10.5, 10.5, 29.0], "elements": "O O O O O Si Si O O O O O O O Si O O Si O O O Si Si Si Si O O Si O O O Si O Si O O O O O O O Si O O O Si O Si O O Si Si O O Si O Si O O Si Si O O O Si O Si O O Si O Si Hf Hf Hf Hf Hf O O O O Hf O O Hf O Hf Hf Hf O O O O Hf O Hf O O O O O O O O O O O O O O O Hf Hf O Hf O Hf O O O Hf O Hf O O O O Hf O Hf O Hf Hf Hf O O O O O O O O O Hf O O O O O Ho O Ho O O Gd Gd O O O Ho Ho Gd Gd O", "tags": "11101111001111100001111010001011000001101101100001000001001011000110000121212121212221212211122211122221221121121221221211112211111121221221221111111111111111111111", "positions_angstrom": [[1.662, 8.864, 13.024], [2.446, 7.806, 10.553], [2.199, 4.856, 9.982], [6.349, 4.383, 5.695], [6.822, 9.0, 9.162], [1.885, 7.582, 12.069], [2.254, 3.704, 11.122], [6.179, 5.145, 11.614], [3.03, 7.819, 6.047], [0.044, 4.913, 8.426], [10.315, 0.428, 9.709], [8.924, 8.251, 12.586], [4.844, 9.938, 10.743], [8.42, 6.297, 10.9], [3.698, 0.559, 10.768], [4.617, 9.996, 6.216], [5.6, 1.878, 5.701], [1.66, 4.864, 8.482], [2.139, 3.711, 7.45], [2.602, 6.399, 12.874], [6.276, 7.828, 11.411], [5.489, 3.693, 11.418], [2.463, 8.92, 9.376], [7.954, 4.515, 5.959], [6.798, 6.418, 10.795], [3.749, 8.804, 8.396], [10.024, 2.492, 7.381], [2.183, 3.877, 5.829], [6.094, 2.986, 10.101], [4.959, 3.397, 7.775], [1.496, 2.487, 10.336], [10.472, 1.875, 10.433], [3.728, 3.622, 5.399], [8.817, 10.15, 6.096], [9.662, 0.844, 5.364], [1.021, 2.878, 5.233], [1.15, 9.013, 8.394], [5.642, 5.02, 14.866], [6.418, 6.41, 9.216], [2.187, 6.271, 7.887], [1.635, 3.927, 12.569], [4.55, 1.761, 13.456], [5.723, 0.973, 8.174], [9.647, 8.452, 9.98], [2.4, 10.301, 10.234], [6.803, 7.678, 8.246], [1.872, 5.429, 5.42], [10.202, 9.527, 8.878], [5.679, 7.827, 7.077], [3.604, 1.232, 12.238], [5.149, 3.364, 6.147], [10.038, 2.383, 5.753], [9.385, 9.998, 7.597], [8.171, 4.303, 7.575], [5.798, 0.552, 6.592], [3.912, 1.783, 9.719], [9.48, 3.697, 8.323], [8.848, 3.365, 5.213], [0.379, 6.825, 11.765], [4.233, 8.568, 6.882], [6.335, 9.329, 10.7], [9.408, 2.973, 9.768], [7.244, 10.468, 6.212], [8.555, 5.945, 5.443], [9.135, 7.288, 6.162], [3.885, 3.86, 11.504], [5.201, 2.294, 8.919], [8.223, 7.359, 7.521], [0.26, 7.228, 6.34], [1.817, 6.752, 6.375], [8.934, 8.699, 5.361], [9.454, 7.486, 11.279], [1.286, 1.141, 22.963], [7.882, 2.674, 18.258], [3.88, 2.891, 21.878], [0.479, 8.121, 18.904], [9.128, 6.391, 21.855], [9.347, 1.04, 17.856], [2.764, 4.64, 21.583], [3.58, 6.586, 15.532], [8.009, 4.642, 21.57], [4.563, 4.634, 19.019], [5.251, 2.895, 23.352], [7.693, 9.885, 23.388], [6.545, 1.139, 22.974], [9.387, 9.936, 19.807], [3.881, 6.393, 21.876], [9.28, 0.965, 15.724], [9.126, 9.891, 21.854], [2.437, 2.888, 23.399], [0.845, 1.003, 15.845], [1.053, 6.0, 18.463], [7.696, 6.424, 16.346], [6.545, 4.641, 22.972], [10.495, 2.89, 23.33], [1.29, 4.638, 22.965], [7.295, 10.393, 11.348], [1.019, 2.872, 18.536], [1.302, 9.963, 19.092], [5.29, 1.147, 21.393], [5.291, 8.141, 21.391], [7.694, 6.391, 23.386], [2.436, 6.391, 23.392], [3.806, 2.865, 19.781], [8.01, 8.14, 21.567], [10.537, 1.144, 21.373], [9.273, 2.769, 19.808], [7.716, 10.197, 16.379], [10.538, 8.145, 21.375], [8.828, 5.373, 13.972], [4.825, 8.318, 17.235], [6.547, 8.138, 22.97], [5.588, 6.664, 16.046], [7.693, 2.892, 23.388], [1.289, 8.142, 22.963], [9.33, 8.152, 17.759], [3.878, 9.894, 21.875], [5.249, 9.894, 23.347], [5.32, 0.569, 14.142], [2.435, 9.891, 23.396], [4.894, 1.294, 19.107], [9.41, 6.424, 19.77], [8.112, 9.8, 18.312], [6.993, 8.27, 18.98], [10.496, 6.392, 23.329], [5.25, 6.392, 23.351], [1.595, 8.141, 17.201], [7.981, 6.505, 18.256], [0.476, 6.999, 15.146], [1.953, 6.189, 16.576], [3.353, 4.628, 17.495], [10.455, 4.527, 19.271], [9.127, 2.892, 21.855], [10.773, 1.086, 19.311], [2.762, 1.143, 21.58], [10.538, 4.639, 21.377], [8.769, 4.584, 18.162], [2.765, 8.145, 21.582], [5.288, 4.646, 21.392], [3.687, 2.649, 14.505], [10.494, 9.897, 23.329], [8.009, 1.14, 21.577], [6.324, 8.101, 14.94], [4.999, 8.069, 19.182], [8.484, 1.685, 14.09], [4.306, 9.894, 19.692], [4.167, 1.161, 17.279], [10.146, 1.688, 11.962], [6.813, 0.803, 18.718], [1.181, 9.141, 15.119], [5.952, 6.022, 18.21], [0.43, 5.344, 13.629], [6.038, 3.239, 18.662], [9.651, 9.658, 14.766], [7.458, 3.759, 14.43], [2.434, 2.545, 16.491], [3.917, 6.461, 19.764], [8.042, 2.707, 16.33], [1.69, 4.542, 15.349], [3.594, 4.865, 13.996], [8.58, 7.561, 14.704], [5.585, 10.028, 15.947], [8.959, 0.084, 12.62], [5.749, 2.828, 12.811]]}, "notes_on_the_results": {"known_limit": "Where our DFT code holds a lanthanide's 4f shell in the core, it uses pslibrary's PAW files with an added f projector. That projector was set by agreement with VASP, so a repeat in VASP isn't wholly independent. "}, "run_times": ["melt and quench of 2 cells with the learned potential PET-MAD, 64 runs (164 atoms): 2,110 to 5,670 s each on 4 vCPUs (AMD EPYC, Intel Xeon).", "r²SCAN relaxation in VASP, 128 runs (164 atoms): 1,532 to 10,243 s each on 16 vCPUs (AMD EPYC, Intel Xeon).", "HSE06 single point in VASP, 4 runs (164 atoms): 1,679 to 2,540 s each on 16 vCPUs (AMD EPYC, Intel Xeon)."]}